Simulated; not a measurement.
{"material": "amorphous Hf₉₅Zr₅ oxide", "nominal_atomic_percent": {"Hf": 31.67, "O": 66.67, "Zr": 1.67}, "how_its_cells_were_made": "The learned potential PET-MAD-S 1.6 cooled 6 melts of about 99 atoms (starting temperature 4200 to 4500 K) at 93 to 290 K/ps, with its pressure corrected to DFT's, to 45% of their starting temperature, and then to 300 K in a few ps. VASP, in r²SCAN+rVV10 without spin, then relaxed each glass's atoms and volume at 0 K. Springs kept the hot anions from pairing. So fast a quench leaves more disorder than a real glass has, and the composition may really crystallise or unmix.", "cell": "Number 2 of 6. One cell's values scatter about the glass's.", "atoms_in_the_cell": {"Hf": 32, "O": 66, "Zr": 1}, "structure": {"method": "A learned potential's quench, last relaxed in r²SCAN+rVV10 by our DFT code.", "cubic_cell_side_angstrom": 10.718, "positions_angstrom": {"Hf": [[0.63, 4.19, 4.01], [7.6, 1.05, 0.14], [7.95, 8.61, 9.45], [10.24, 8.96, 6.79], [5.37, 3.31, 5.15], [1.35, 6.29, 1.44], [10.48, 0.13, 10.03], [3.97, 4.45, 2.13], [8.63, 7.2, 1.7], [2.65, 0.13, 7.48], [5.13, 7.38, 1.0], [9.07, 3.19, 7.97], [3.88, 5.56, 9.42], [6.7, 6.13, 7.39], [2.82, 1.4, 2.81], [5.61, 6.51, 4.16], [5.75, 1.1, 8.23], [5.56, 10.12, 2.68], [2.44, 9.15, 0.29], [4.87, 8.52, 6.97], [10.12, 10.47, 2.42], [2.45, 8.95, 3.98], [6.95, 4.3, 10.56], [9.91, 3.24, 0.54], [9.83, 5.82, 6.36], [10.57, 6.24, 9.4], [2.11, 3.71, 7.38], [2.28, 7.0, 6.67], [2.67, 1.9, 10.21], [7.85, 8.58, 4.59], [7.95, 1.13, 5.27], [8.07, 4.37, 3.21]], "O": [[2.92, 5.39, 0.56], [2.11, 5.0, 2.95], [9.48, 4.71, 4.72], [6.95, 7.85, 0.4], [7.33, 2.76, 4.23], [9.57, 0.84, 4.07], [3.36, 3.6, 9.24], [4.28, 6.52, 2.66], [2.15, 5.63, 8.28], [0.73, 2.07, 10.61], [0.98, 3.1, 5.73], [1.16, 5.59, 5.63], [6.83, 10.44, 4.27], [0.59, 10.6, 6.86], [4.1, 2.75, 3.65], [4.38, 9.18, 1.27], [8.12, 4.65, 6.98], [3.8, 3.5, 6.39], [1.22, 7.42, 10.42], [9.19, 1.76, 9.47], [5.84, 5.18, 5.74], [6.33, 8.06, 8.29], [8.81, 4.4, 9.74], [9.54, 1.21, 1.22], [4.31, 6.58, 7.47], [6.19, 0.7, 1.43], [6.92, 10.56, 9.15], [2.75, 0.39, 1.03], [1.16, 10.49, 3.5], [3.85, 10.46, 3.59], [4.79, 10.5, 6.94], [6.54, 2.48, 9.56], [9.3, 7.31, 10.51], [5.28, 5.18, 0.59], [3.98, 0.86, 9.05], [7.79, 2.94, 1.09], [10.32, 6.48, 2.4], [8.65, 9.98, 0.18], [9.7, 9.46, 8.68], [9.39, 1.89, 6.5], [0.49, 9.77, 0.88], [7.85, 5.38, 1.39], [1.17, 2.31, 3.39], [9.37, 7.55, 5.47], [3.9, 7.55, 10.17], [6.41, 1.98, 6.5], [5.96, 5.17, 8.92], [7.67, 6.44, 3.7], [2.89, 8.8, 7.52], [2.54, 0.74, 5.57], [1.23, 8.41, 5.43], [0.37, 7.22, 7.58], [9.92, 3.76, 2.48], [8.93, 8.93, 2.87], [3.83, 7.76, 5.13], [6.2, 8.23, 3.01], [1.71, 10.35, 9.45], [1.76, 1.93, 8.15], [10.62, 4.44, 7.87], [8.55, 9.88, 6.04], [0.32, 4.94, 0.17], [3.31, 2.77, 1.25], [5.78, 4.59, 3.33], [6.41, 7.71, 5.76], [8.63, 6.88, 8.03], [2.09, 8.11, 2.2]], "Zr": [[0.59, 1.2, 5.27]]}}, "density": {"method": "The volume that VASP's r²SCAN+rVV10 gave after the learned potential's quench.", "known_error": "It was 4% from the measured density (root mean square) in 45 oxide glasses and dense films.", "g_per_cm3": 9.25}, "thermal_conductivity": {"method": "Calculated by the harmonic theory of Allen and Feldman, in r²SCAN+rVV10 without spin, by our plane-wave PAW DFT code. That relaxed the cell's atoms again at its volume, to 0.003 eV/Å, and found its force constants by perturbation theory, at 500 eV and Γ. They were interpolated to 4×4×4 wavevectors, with the long-ranged forces of the Born charges. A mode's diffusivity sums its couplings to the others by the heat flux, and we gave that sum's delta function a Gaussian's standard deviation of 1.1 meV, which is four spacings of the lower half of the modes. The modes have Bose–Einstein statistics, and the structure is frozen at every temperature. Anharmonicity, the long free paths of sound waves, any electrons' heat and a film's interfaces are left out.", "known_error": "It usually reads low, and it failed its check on films. For about 55 bulk oxide glasses at room temperature, it gave a median 0.8 of the measured value, and 0.65 to 1.1 for eight in ten. About a quarter of those were measured as diffusivities, which we multiplied by our own heat capacities. For 19 oxide and nitride films the median was 0.8 too, but that range was 0.5 to 1.6, and it predicted the changes between one laboratory's films no better than assuming none. In–Zn and In–Ga–Zn oxides read 0.45 to 0.75, and no oxide of Hf or Zr could be checked. Other temperatures are nearly unchecked, and the cold values can be much lower still, as Si₃N₄'s was at 100 K.", "at_300_k_w_per_m_k": 0.894, "along_x_y_and_z_at_300_k_w_per_m_k": [0.919, 0.864, 0.899], "by_temperature_w_per_m_k": {"100 K": 0.444, "150 K": 0.61, "200 K": 0.736, "250 K": 0.828, "300 K": 0.894, "400 K": 0.978, "500 K": 1.02, "600 K": 1.05}}, "dielectric_response": {"method": "Perturbation theory in r²SCAN+rVV10 by our DFT code, on a shifted 2×2×2 mesh, with the ions' part from the harmonic modes at Γ. One soft mode can dominate that part in a cell.", "known_error": "These weren't themselves checked against measurements. In 356 oxide cells both constants were a median 2% above those of a method in VASP, whose static constant erred by about 25% against measured oxides. That one was 1.6 to 1.8 times too high for five of nine films with much La or Zr, and only 0.4 to 0.6 of the four highest measured constants, those of Nb₂O₅, SrTa₂O₆, LaLuO₃ and a bismuth borate.", "electronic_dielectric_constant": 4.36, "static_dielectric_constant": 17.7, "mean_born_charges_e": {"Hf": 5.0, "O": -2.5, "Zr": 4.82}}, "notes_on_the_results": {"remarks": ["1 of the 6 melts showed Bragg peaks at first, and ended amorphous only when cooled again, faster."]}, "run_times": ["r²SCAN+rVV10 relaxation, perturbation theory with a field and Allen–Feldman sums in our DFT code (99 atoms): 909 s on 16 vCPUs (AMD EPYC)."]}